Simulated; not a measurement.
{"formula": "YCu3Ga4", "space_group": "P4/mmm", "property": "electric field gradients and quadrupole couplings", "method": {"name": "r²SCAN", "program": "dft", "known_error": "In our tests on 74 crystals, 83 quadrupole couplings of various elements lay typically 10% from the measured ones, and within 25% four times in five, though small ones can be far off."}, "notes": ["The gradients are for atoms at rest. Vzz is the tensor's principal value of largest size. A coupling is the size of eQVzz/h, for the isotope's tabulated quadrupole moment Q (Stone, IAEA, INDC(NDS)-0833, 2021). A site's number counts its element's sites in the structure's order."], "caution": "Some of these results are doubtful; see the notes after them.", "structure": {"cell": {"a": 4.039, "c": 8.035}, "sites": [["Y", "1a", 0, 0, 0], ["Cu", "1b", 0, 0, 0.5], ["Cu", "2h", 0.5, 0.5, 0.1465], ["Ga", "4i", 0, 0.5, 0.3217]], "relaxed_in": "r²SCAN", "starting_structure": "a calculated one from the Alexandria database"}, "values": {"sites": {"Y": {"Vzz_1e21_V_per_m2": 6.89, "asymmetry": 0.0}, "Cu1": {"Vzz_1e21_V_per_m2": 1.07, "asymmetry": 0.0, "Vzz_axis": "along c", "isotope": "63Cu", "quadrupole_coupling_size_MHz": 5.68, "highest_NQR_line_MHz": 2.84}, "Cu2": {"Vzz_1e21_V_per_m2": -3.37, "asymmetry": 0.0, "Vzz_axis": "along c (towards a neighbouring Cu)", "isotope": "63Cu", "quadrupole_coupling_size_MHz": 17.9, "highest_NQR_line_MHz": 8.97}, "Ga": {"Vzz_1e21_V_per_m2": -2.15, "asymmetry": 0.43, "isotope": "69Ga", "quadrupole_coupling_size_MHz": 8.91, "highest_NQR_line_MHz": 4.59}}}, "ground_state": {"method": "r²SCAN", "program": "dft", "energy_above_hull_meV_per_atom": 77, "magnetic_order": "none"}, "notes_on_the_results": {"notes": ["By Löwdin's projections, Cu1's d orbitals hold 9.67 electrons, and dxy + dx²−y² − (dxz + dyz)/2 − dz² is −0.02, with z along the axis of Vzz; Cu2's d orbitals hold 9.69 electrons, and dxy + dx²−y² − (dxz + dyz)/2 − dz² is −0.02, with z along the axis of Vzz. These counts move charge from anions to cations, so they compare only between sites with like neighbours, and to about 0.03 electron. A positive imbalance makes Vzz more positive, but uneven p orbitals, which aren't counted, often outweigh it.", "At Y and Ga, a coarser mesh of k-points may change the gradient by up to a quarter, or by 0.04 × 10²¹ V/m² where it is small."]}, "run_times": {"this_property": ["r²SCAN single point with electric field gradients (8 atoms, 2,800 k-points): 17 s on 16 vCPUs (AMD EPYC).", "r²SCAN single point with electric field gradients (8 atoms, 1,440 k-points): 32 s on 4 vCPUs (AMD EPYC).", "r²SCAN single point (8 atoms, 648 k-points): 33 s on 4 vCPUs (AMD EPYC).", "Together these used 8.9 vCPU-minutes."]}}